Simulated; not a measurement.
{"formula": "Hg2ZnS3", "space_group": "P3m1", "property": "surface energy and band edges", "of": {"face": "(1 1 -2 0)", "termination": "Hg2ZnS3, with Hg2ZnS3 at 2.02 Å beneath it as cut"}, "method": {"name": "r²SCAN on a slab, with HSE06 for the band edges that are marked so", "program": "dft", "known_error": "In our tests on ten faces, ionisation energies were on average 0.4 eV off in HSE06 and 0.8 in r²SCAN, and up to 1.1 and 1.7 too low (MgO), and seven faces' affinities 0.3 and 0.4 eV off on average, and up to 0.9 and 1.2; the surface energy is untested."}, "notes": ["The cut breaks 5.7 Hg–S (2.54 to 2.55 Å) and 2.8 Zn–S (2.43 Å) bonds per nm², for the two new faces together.", "The slab is bare and stoichiometric. A learned potential (PET-OMat) chose its cut and starting positions, from which r²SCAN relaxed it, with its middle held. A reconstruction may have been missed.", "The values leave out spin–orbit coupling."], "caution": "The crystal's structure or ground state is in some doubt; see the notes after the results.", "structure": {"cell": {"a": 4.041, "c": 10.07}, "sites": [["Hg", "1a", 0, 0, 0], ["Hg", "1b", "1/3", "2/3", 0.3522], ["Zn", "1c", "2/3", "1/3", 0.67], ["S", "1a", 0, 0, 0.2503], ["S", "1b", "1/3", "2/3", 0.6041], ["S", "1c", "2/3", "1/3", 0.9]], "relaxed_in": "r²SCAN", "starting_structure": "a calculated one from the Alexandria database", "slab": {"atoms": 54, "thickness_A": 18.2, "surface_cell": {"a": 7.0, "b": 10.07, "gamma": 90.0}}}, "values": {"surface_energy_J_per_m2": 0.24, "ionisation_energy_eV": 5.72, "electron_affinity_eV": 5.35, "ionisation_energy_hse06_eV": 6.08, "electron_affinity_hse06_eV": 5.11, "gap_at_face_eV": 0.38, "tensile_surface_stress_averaged_over_directions_N_per_m": 0.5, "outer_atoms_move_out_from_slab_middle_A": {"Hg": -0.35, "Zn": -0.73, "S": {"least": -0.26, "greatest": 0.37}}}, "ground_state": {"method": "r²SCAN", "program": "dft", "energy_above_hull_meV_per_atom": 55, "magnetic_order": "none"}, "notes_on_the_results": {"notes": ["The remaining notes are on the crystal's structure and ground state.", "In r²SCAN, a gap as narrow as this crystal's is often half the real one, or less."]}, "run_times": {"this_property": ["The learned potential PET-OMat, first guess at the structure, which DFT may not use (6 atoms): 10 s on 4 vCPUs (AMD EPYC).", "The learned potential PET-OMat, screening and relaxations of candidate slabs, 5 runs (at most 128 atoms): from 56 s (1 face) to 5.0 min (14 faces) on 16 vCPUs, summing to 9.9 min.", "r²SCAN relaxation in a fixed cell, 2 runs (12 k-points, cell with vacuum, 6 steps): 39 s (36 atoms) and 67 s (54 atoms) on 16 vCPUs (AMD EPYC).", "r²SCAN single point, 21 runs: from 27 s (36 atoms, 21 k-points, cell with vacuum) to 5.5 min (108 atoms, 20 k-points, cell with vacuum) on 16 vCPUs (AMD EPYC), summing to 32 min.", "r²SCAN single point, 9 runs: from 15 s (6 atoms, 238 k-points) to 71 s (6 atoms, 1,596 k-points) on 4 vCPUs, summing to 4.5 min.", "r²SCAN single point with band energies (54 atoms, 15 k-points, bands at 17 k-points, cell with vacuum): 1.7 min on 16 vCPUs (AMD EPYC).", "r²SCAN single point with band energies (6 atoms, 144 k-points, bands at 1 k-point): 5 s on 4 vCPUs (AMD EPYC).", "HSE06 single point with band energies (6 atoms, 144 k-points, bands at 1 k-point): 17 s on 16 vCPUs (AMD EPYC).", "HSE06 single point (36 atoms, 6 k-points, cell with vacuum): 88 s on 16 vCPUs (AMD EPYC).", "Together these used 13 vCPU-hours.", "These runs were for 9 cuts of its faces together."]}}